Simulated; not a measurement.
{"material": "TiN(001) on C-ended WC(0001) (tungsten carbide structure)", "family": "metal films on conducting carbides and nitrides", "design": {"metal": "TiN(001)", "substrate": "WC(0001):C"}, "interface": "TiN(001) on C-ended WC(0001) (tungsten carbide structure)", "metal_structure": "rock salt", "model": "A clean film on a clean face, at 0 K. It is strained to a common cell with at least six of its atoms to a layer, and never to a smaller one or a multiple of that, even where the two lattices match, so it usually meets the face at many different sites. The work of adhesion is the work to part them, or twice the metal's surface energy if that is less. The contact angle follows from it by the Young–Dupré equation.", "method": "r²SCAN+rVV10 with PAW at 450 eV, in the DFT code. The learned potential PET-MAD searched for the face's reconstruction and the film's placing, and DFT relaxed the lowest that it found, with the ceramic's lower half held and the film's outer layers rigid. There is no dipole correction. Each material's crystal and surface energy, and an insulator's band edges, were calculated once beforehand, and aren't among this design's timed runs.", "check_against_measurements": {"summary": "The work of adhesion was compared with published wetting, mostly read at second hand (Samsonov 1980, Xiao 1996, Nicholas 1998, Frage 2002, and others). Nearly all is of liquid drops, whose works were divided by 0.78, the median ratio of the liquids' measured tensions to the calculated surface energies. Only six pairs on these crystals were scored, too few for a verdict. Changes between Ag, Cu, Co and Ni on TiN were 0.89 J/m² off, against 1.68 for predicting none. The one change of substrate was 2.7 J/m² off, against a single doubtful angle for Co on ZrN, so the least change is supported only for a change of metal. On TiN and TiC, Ag, Cu, Co and Sn came out 0.5 to 1.2 J/m² too high. Pairs that reacted in the laboratory or were disputed were left out, though some are allowed here, such as Co on TiC. The angle was not scored, and the height is unchecked. Those six are all on the rock salt structure. Two that were found later, Cu on Mo₂C and Ag on Ti₂SnC, were missed by 0.1 and 0.2 J/m². The second was calculated to wet fully, so its value is just twice silver's surface energy. The other structures are unchecked, as are films of Sb, Bi and compounds.", "properties": {"work of adhesion": {"bar": "missed, with an error in a change of 1.30 J/m² where at most 0.45 was allowed, on 4 independent changes where 8 were needed", "least_change_taken_as_resolved": "1.5 J/m²"}}}, "warnings": ["The film is perfectly ordered, and none of its elements is let gather at a face. Its contact angle is only formal."], "work_of_adhesion_J_per_m2": 3.56, "work_to_part_J_per_m2": 4.24, "work_to_part_before_sides_relax_J_per_m2": 9.01, "work_to_part_by_PET_MAD_J_per_m2": 3.84, "contact_angle_degrees": 0, "metal_surface_energy_J_per_m2": 1.78, "ceramic_surface_energy_mean_of_both_faces_J_per_m2": 5.39, "first_layer_above_highest_ceramic_atom_angstrom": 1.91, "first_layer_to_nearest_ceramic_atom": {"N–W": {"least_angstrom": 3.59, "mean_angstrom": 3.75}, "N–C": {"least_angstrom": 2.45, "mean_angstrom": 2.62}, "Ti–W": {"least_angstrom": 2.87, "mean_angstrom": 3.08}, "Ti–C": {"least_angstrom": 1.95, "mean_angstrom": 2.03}}, "in_the_top_angstrom_of_a_cell_of_the_bare_face": "1 C", "area_angstrom2": 87.8, "film_principal_strains": [0.0454, -0.0591], "angle_as_laid_between_film_shortest_in_plane_bond_and_face_shortest_repeat_degrees": 0.0, "k_mesh": [3, 3, 1], "structure_relaxed_by_PET_MAD": {"cell_angstrom": [[-8.72, 0.0, 0.0], [2.907, -10.069, 0.0], [0.0, 0.0, 26.64]], "elements": ["W", "W", "W", "W", "W", "W", "W", "W", "W", "W", "W", "W", "C", "C", "C", "C", "C", "C", "C", "C", "C", "C", "C", "C", "W", "W", "W", "W", "W", "W", "W", "W", "W", "W", "W", "W", "C", "C", "C", "C", "C", "C", "C", "C", "C", "C", "C", "C", "W", "W", "W", "W", "W", "W", "W", "W", "W", "W", "W", "W", "C", "C", "C", "C", "C", "C", "C", "C", "C", "C", "C", "C", "Ti", "Ti", "Ti", "Ti", "Ti", "Ti", "Ti", "Ti", "Ti", "Ti", "N", "N", "N", "N", "N", "N", "N", "N", "N", "N", "Ti", "Ti", "Ti", "Ti", "Ti", "Ti", "Ti", "Ti", "Ti", "Ti", "N", "N", "N", "N", "N", "N", "N", "N", "N", "N", "Ti", "Ti", "Ti", "Ti", "Ti", "Ti", "Ti", "Ti", "Ti", "Ti", "N", "N", "N", "N", "N", "N", "N", "N", "N", "N", "Ti", "Ti", "Ti", "Ti", "Ti", "Ti", "Ti", "Ti", "Ti", "Ti", "N", "N", "N", "N", "N", "N", "N", "N", "N", "N"], "positions_angstrom": [[-4.36, -7.552, 5.5], [-5.814, -5.035, 5.5], [-7.267, -2.518, 5.5], [-1.454, -7.552, 5.5], [-2.907, -5.035, 5.5], [-4.36, -2.518, 5.5], [-5.814, -0.0, 5.5], [1.453, -7.552, 5.5], [-0.0, -5.035, 5.5], [-1.454, -2.518, 5.5], [-2.907, -0.0, 5.5], [-0.0, -0.0, 5.5], [-4.36, -5.874, 6.859], [-5.814, -3.357, 6.859], [-7.267, -0.839, 6.859], [-1.454, -5.874, 6.859], [-2.907, -3.357, 6.859], [-4.36, -0.839, 6.859], [-2.907, -8.391, 6.859], [1.453, -5.874, 6.859], [-0.0, -3.357, 6.859], [-1.454, -0.839, 6.859], [-0.0, -8.391, 6.859], [-5.814, -8.391, 6.859], [-4.36, -7.552, 8.296], [-5.813, -5.034, 8.296], [-7.267, -2.517, 8.296], [-1.453, -7.552, 8.296], [-2.907, -5.034, 8.296], [-4.36, -2.517, 8.296], [-5.813, 0.0, 8.296], [1.453, -7.552, 8.296], [0.0, -5.034, 8.296], [-1.453, -2.517, 8.296], [-2.907, 0.0, 8.296], [0.0, 0.0, 8.296], [-4.359, -5.876, 9.688], [-5.821, -3.356, 9.684], [-7.25, -0.847, 9.716], [-1.445, -5.872, 9.679], [-2.914, -3.366, 9.674], [-4.366, -0.828, 9.697], [-2.901, -8.4, 9.708], [1.454, -5.884, 9.691], [0.003, -3.351, 9.68], [-1.457, -0.825, 9.677], [0.0, -8.378, 9.7], [-5.816, -8.383, 9.695], [-4.365, -7.56, 11.215], [-5.796, -5.041, 11.17], [-7.26, -2.531, 11.209], [-1.449, -7.539, 11.18], [-2.903, -5.047, 11.176], [-4.355, -2.536, 11.158], [-5.797, -0.022, 11.249], [1.454, -7.548, 11.228], [0.017, -5.006, 11.134], [-1.478, -2.51, 11.107], [-2.914, 0.02, 11.157], [0.016, 0.023, 11.16], [-4.372, -5.856, 12.442], [-5.716, -3.381, 12.466], [-7.266, -0.859, 12.512], [-1.403, -5.827, 12.415], [-2.948, -3.352, 12.415], [-4.238, -0.921, 12.475], [-2.907, -8.376, 12.439], [1.504, -5.8, 12.455], [-0.071, -3.355, 12.438], [-1.478, -0.796, 12.381], [-0.096, -8.417, 12.522], [-5.818, -8.395, 12.48], [-5.994, -11.717, 13.582], [-5.939, -8.379, 14.542], [-8.457, -10.168, 14.041], [-10.081, -12.56, 14.079], [-6.371, -4.518, 14.102], [-8.523, -6.529, 13.801], [-10.643, -8.307, 14.177], [-3.634, -10.496, 14.501], [-10.3, -4.196, 13.724], [-3.945, -6.241, 14.378], [-8.358, -4.661, 14.716], [-5.665, -10.33, 14.914], [-7.915, -12.231, 14.646], [-4.138, -4.345, 14.79], [-5.9, -6.395, 14.829], [-7.959, -8.361, 14.841], [-10.276, -10.219, 14.839], [-3.35, -12.411, 14.813], [-10.557, -6.421, 14.761], [-3.815, -8.364, 14.85], [-3.449, -12.438, 16.747], [-3.72, -8.366, 16.864], [-5.765, -10.41, 16.858], [-7.802, -12.379, 16.542], [-4.002, -4.325, 16.79], [-6.059, -6.341, 16.824], [-8.104, -8.362, 16.79], [-10.12, -10.387, 16.843], [-8.41, -4.373, 16.574], [-10.43, -6.355, 16.735], [-5.631, -12.436, 16.913], [-5.916, -8.37, 16.911], [-7.95, -10.395, 16.93], [-9.958, -12.394, 16.893], [-6.227, -4.352, 16.899], [-8.244, -6.362, 16.959], [-10.266, -8.355, 16.929], [-3.584, -10.408, 16.872], [-10.562, -4.319, 16.883], [-3.862, -6.343, 16.903], [-5.622, -12.403, 19.028], [-5.913, -8.375, 19.028], [-7.947, -10.389, 19.028], [-9.982, -12.403, 19.028], [-6.203, -4.348, 19.028], [-8.238, -6.361, 19.028], [-10.273, -8.375, 19.028], [-3.587, -10.389, 19.028], [-10.563, -4.348, 19.028], [-3.878, -6.361, 19.028], [-8.383, -4.348, 19.028], [-5.767, -10.389, 19.028], [-7.802, -12.403, 19.028], [-4.023, -4.348, 19.028], [-6.058, -6.361, 19.028], [-8.093, -8.375, 19.028], [-10.127, -10.389, 19.028], [-3.442, -12.403, 19.028], [-10.418, -6.361, 19.028], [-3.733, -8.375, 19.028], [-3.442, -12.403, 21.14], [-3.733, -8.375, 21.14], [-5.767, -10.389, 21.14], [-7.802, -12.403, 21.14], [-4.023, -4.348, 21.14], [-6.058, -6.361, 21.14], [-8.093, -8.375, 21.14], [-10.127, -10.389, 21.14], [-8.383, -4.348, 21.14], [-10.418, -6.361, 21.14], [-5.622, -12.403, 21.14], [-5.913, -8.375, 21.14], [-7.947, -10.389, 21.14], [-9.982, -12.403, 21.14], [-6.203, -4.348, 21.14], [-8.238, -6.361, 21.14], [-10.273, -8.375, 21.14], [-3.587, -10.389, 21.14], [-10.563, -4.348, 21.14], [-3.878, -6.361, 21.14]]}, "structure_relaxed_by_DFT": {"cell_angstrom": [[-8.72, 0.0, 0.0], [2.907, -10.069, 0.0], [0.0, 0.0, 26.64]], "elements": ["W", "W", "W", "W", "W", "W", "W", "W", "W", "W", "W", "W", "C", "C", "C", "C", "C", "C", "C", "C", "C", "C", "C", "C", "W", "W", "W", "W", "W", "W", "W", "W", "W", "W", "W", "W", "C", "C", "C", "C", "C", "C", "C", "C", "C", "C", "C", "C", "W", "W", "W", "W", "W", "W", "W", "W", "W", "W", "W", "W", "C", "C", "C", "C", "C", "C", "C", "C", "C", "C", "C", "C", "Ti", "Ti", "Ti", "Ti", "Ti", "Ti", "Ti", "Ti", "Ti", "Ti", "N", "N", "N", "N", "N", "N", "N", "N", "N", "N", "Ti", "Ti", "Ti", "Ti", "Ti", "Ti", "Ti", "Ti", "Ti", "Ti", "N", "N", "N", "N", "N", "N", "N", "N", "N", "N", "Ti", "Ti", "Ti", "Ti", "Ti", "Ti", "Ti", "Ti", "Ti", "Ti", "N", "N", "N", "N", "N", "N", "N", "N", "N", "N", "Ti", "Ti", "Ti", "Ti", "Ti", "Ti", "Ti", "Ti", "Ti", "Ti", "N", "N", "N", "N", "N", "N", "N", "N", "N", "N"], "positions_angstrom": [[-4.36, -7.552, 5.5], [-5.814, -5.035, 5.5], [-7.267, -2.518, 5.5], [-1.454, -7.552, 5.5], [-2.907, -5.035, 5.5], [-4.36, -2.518, 5.5], [-5.814, -0.0, 5.5], [1.453, -7.552, 5.5], [-0.0, -5.035, 5.5], [-1.454, -2.518, 5.5], [-2.907, -0.0, 5.5], [-0.0, -0.0, 5.5], [-4.36, -5.874, 6.859], [-5.814, -3.357, 6.859], [-7.267, -0.839, 6.859], [-1.454, -5.874, 6.859], [-2.907, -3.357, 6.859], [-4.36, -0.839, 6.859], [-2.907, -8.391, 6.859], [1.453, -5.874, 6.859], [-0.0, -3.357, 6.859], [-1.454, -0.839, 6.859], [-0.0, -8.391, 6.859], [-5.814, -8.391, 6.859], [-4.36, -7.552, 8.296], [-5.813, -5.034, 8.296], [-7.267, -2.517, 8.296], [-1.453, -7.552, 8.296], [-2.907, -5.034, 8.296], [-4.36, -2.517, 8.296], [-5.813, 0.0, 8.296], [1.453, -7.552, 8.296], [0.0, -5.034, 8.296], [-1.453, -2.517, 8.296], [-2.907, 0.0, 8.296], [0.0, 0.0, 8.296], [-4.361, -5.876, 9.665], [-5.819, -3.347, 9.663], [-7.26, -0.838, 9.7], [-1.447, -5.875, 9.651], [-2.913, -3.364, 9.659], [-4.371, -0.831, 9.685], [-2.906, -8.4, 9.691], [1.453, -5.883, 9.657], [0.003, -3.349, 9.66], [-1.454, -0.827, 9.668], [-0.001, -8.386, 9.673], [-5.815, -8.385, 9.686], [-4.36, -7.552, 11.172], [-5.807, -5.035, 11.132], [-7.256, -2.528, 11.165], [-1.449, -7.536, 11.162], [-2.902, -5.048, 11.153], [-4.345, -2.532, 11.136], [-5.81, -0.012, 11.225], [1.449, -7.55, 11.188], [0.018, -5.012, 11.124], [-1.475, -2.515, 11.092], [-2.91, 0.016, 11.152], [0.012, 0.026, 11.146], [-4.394, -5.833, 12.378], [-5.724, -3.384, 12.409], [-7.273, -0.868, 12.463], [-1.399, -5.826, 12.368], [-2.933, -3.379, 12.376], [-4.243, -0.932, 12.447], [-2.908, -8.296, 12.425], [1.512, -5.798, 12.396], [-0.052, -3.383, 12.396], [-1.476, -0.825, 12.357], [-0.05, -8.372, 12.446], [-5.793, -8.359, 12.433], [-5.955, -11.758, 13.508], [-5.954, -8.457, 14.406], [-8.402, -10.294, 14.014], [-10.106, -12.54, 14.01], [-6.317, -4.52, 14.016], [-8.375, -6.579, 13.806], [-10.534, -8.369, 14.087], [-3.644, -10.499, 14.379], [-10.211, -4.226, 13.603], [-3.946, -6.387, 14.191], [-8.344, -4.695, 14.683], [-5.693, -10.394, 14.881], [-7.977, -12.253, 14.608], [-4.239, -4.411, 14.721], [-5.984, -6.478, 14.75], [-8.039, -8.44, 14.783], [-10.285, -10.319, 14.799], [-3.371, -12.454, 14.75], [-10.565, -6.505, 14.719], [-3.839, -8.449, 14.8], [-3.492, -12.489, 16.634], [-3.763, -8.421, 16.754], [-5.797, -10.474, 16.771], [-7.844, -12.439, 16.481], [-4.052, -4.389, 16.587], [-6.094, -6.411, 16.686], [-8.138, -8.424, 16.711], [-10.17, -10.441, 16.742], [-8.422, -4.431, 16.512], [-10.463, -6.403, 16.612], [-5.667, -12.49, 16.866], [-5.947, -8.426, 16.867], [-7.993, -10.451, 16.875], [-10.007, -12.458, 16.842], [-6.258, -4.413, 16.856], [-8.274, -6.428, 16.901], [-10.313, -8.413, 16.877], [-3.621, -10.461, 16.833], [-10.608, -4.381, 16.825], [-3.909, -6.4, 16.838], [-5.662, -12.457, 18.967], [-5.953, -8.43, 18.967], [-7.988, -10.444, 18.967], [-10.022, -12.457, 18.967], [-6.244, -4.402, 18.967], [-8.278, -6.416, 18.967], [-10.313, -8.43, 18.967], [-3.628, -10.444, 18.967], [-10.604, -4.402, 18.967], [-3.918, -6.416, 18.967], [-8.424, -4.402, 18.967], [-5.808, -10.444, 18.967], [-7.842, -12.457, 18.967], [-4.064, -4.402, 18.967], [-6.098, -6.416, 18.967], [-8.133, -8.43, 18.967], [-10.168, -10.444, 18.967], [-3.482, -12.457, 18.967], [-10.458, -6.416, 18.967], [-3.773, -8.43, 18.967], [-3.482, -12.457, 21.079], [-3.773, -8.43, 21.079], [-5.808, -10.444, 21.079], [-7.842, -12.457, 21.079], [-4.064, -4.402, 21.079], [-6.098, -6.416, 21.079], [-8.133, -8.43, 21.079], [-10.168, -10.444, 21.079], [-8.424, -4.402, 21.079], [-10.458, -6.416, 21.079], [-5.662, -12.457, 21.079], [-5.953, -8.43, 21.079], [-7.988, -10.444, 21.079], [-10.022, -12.457, 21.079], [-6.244, -4.402, 21.079], [-8.278, -6.416, 21.079], [-10.313, -8.43, 21.079], [-3.628, -10.444, 21.079], [-10.604, -4.402, 21.079], [-3.918, -6.416, 21.079]]}, "work_of_adhesion_is_capped": "The calculated work to part is larger than the metal's own work of cohesion, so the work of adhesion is the latter. The work to part is the interface's, and a margin of under about 0.1 J/m² doesn't settle which would break first.", "notes_on_the_results": {"warnings": ["In every placing that PET-MAD tried, some atom left its layer, so this interface is not abrupt."]}, "run_times": ["search of a film's placings with PET-MAD (152 atoms): 172 s on 16 vCPUs (AMD EPYC).", "r²SCAN+rVV10 relaxation of a slab, 6 runs (72 to 152 atoms): 54 to 809 s each on 16 vCPUs (AMD EPYC, Intel Xeon)."]}